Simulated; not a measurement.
{"formula": "BaTaSbO6", "space_group": "P-31c", "property": "Seebeck coefficient against doping and temperature", "of": {"carriers": "holes"}, "method": {"name": "Boltzmann equation at a constant relaxation time, on HSE06's bands with spin–orbit coupling, as our own script fitted them to its levels and r²SCAN's", "program": "The DFT code and BoltzTraP2 26.3.1", "known_error": "In our only tests with gaps over 1 eV in r²SCAN, on three oxides and TiCoSb, whose gaps reach 2.2 eV, it fell short of all 14 measured coefficients, typically by a third. Our checks add no k-points between the lines that a note describes, so a value can occasionally be off by several times what they show, above all where many bands cross near an edge, as in a supercell."}, "notes": ["Each mass is that of one parabolic band with as many holes and the same conductivity or Seebeck coefficient.", "The values without an axis are for grains of all orientations side by side.", "While one sign of carrier conducts, the coefficient depends on how the relaxation time changes with energy, and not on its length. The second set of values has scattering in proportion to the density of states, which in doped crystals missed measurements by more, nearly always falling short, and sometimes had the wrong sign.", "Doping only moves the Fermi level in the static crystal's bands, which is crude at 10²¹ per cm³. Phonon drag and polarons are left out, and whether the crystal can be so doped or so heated isn't calculated.", "The remaining notes are on the crystal's structure and ground state.", "In a wide-gap oxide of Ti, V, Nb, Ta, Mo or W, the gap in r²SCAN is typically 0 to 15% below the measured edge of absorption, by our tests."], "caution": "Some of these results are doubtful; see the notes after them.", "structure": {"cell": {"a": 5.363, "c": 11.422}, "sites": [["Ba", "2b", 0, 0, 0], ["Ta", "2c", "1/3", "2/3", 0.25], ["Sb", "2d", "2/3", "1/3", 0.25], ["O", "12i", -0.0006, 0.3917, 0.1524]], "relaxed_in": "r²SCAN", "starting_structure": "a calculated one from the Alexandria database"}, "values": {"net_doping_per_cm3": [1e+18, 1e+19, 1e+20, 1e+21], "seebeck_coefficient_microvolt_per_K": {"300 K": [624, 428, 248, 117], "600 K": [775, 577, 381, 199], "900 K": [839, 641, 443, 251]}, "seebeck_coefficient_with_scattering_by_density_of_states_microvolt_per_K": {"300 K": [516, 319, 132, -10], "600 K": [659, 461, 264, 83], "900 K": [736, 537, 340, 149]}, "seebeck_coefficient_by_axis_microvolt_per_K": {"a": {"300 K": [626, 430, 249, 113], "600 K": [777, 579, 383, 202], "900 K": [849, 651, 453, 262]}, "c": {"300 K": [622, 426, 248, 124], "600 K": [772, 574, 378, null], "900 K": [null, null, null, null]}}, "conductivity_over_relaxation_time_1e18_per_ohm_m_s": {"300 K": [0.011, 0.11, 0.97, 6.1], "600 K": [0.0045, 0.045, 0.44, 3.6], "900 K": [0.0029, 0.029, 0.28, 2.6]}, "conductivity_over_relaxation_time_by_axis_1e18_per_ohm_m_s": {"a": {"300 K": [0.0091, 0.09, 0.83, 5.2], "600 K": [0.0038, 0.038, 0.37, 3.1], "900 K": [0.0025, 0.025, 0.25, 2.3]}, "c": {"300 K": [0.014, 0.14, 1.2, 7.8], "600 K": [0.0059, 0.059, 0.57, null], "900 K": [null, null, null, null]}}, "fermi_level_below_the_valence_band_top_eV": {"300 K": [-0.12, -0.06, 0.01, 0.08], "600 K": [-0.34, -0.22, -0.1, 0.03], "900 K": [-0.58, -0.4, -0.23, -0.04]}, "conductivity_mass_in_electron_masses": {"300 K": [2.6, 2.7, 2.9, 4.6], "600 K": [6.3, 6.3, 6.4, 7.7], "900 K": [9.8, 9.8, 9.9, 11]}, "seebeck_mass_in_electron_masses": {"300 K": [2.8, 2.8, 3.1, 4.4], "600 K": [4.4, 4.4, 4.5, 4.8], "900 K": [4.9, 4.9, 4.9, 4.9]}, "highest_power_factor_over_relaxation_time_1e10_W_per_m_K2_s": {"300 K": 8.8, "600 K": 14, "900 K": 16}, "doping_at_that_power_factor_per_cm3": {"300 K": 6e+20, "600 K": 1e+21, "900 K": 1e+21}, "seebeck_coefficient_at_that_power_factor_microvolt_per_K": {"300 K": 141, "600 K": 199, "900 K": 251}, "gap_of_these_bands_eV": 4.6}, "ground_state": {"method": "r²SCAN", "program": "dft", "energy_above_hull_meV_per_atom": 42, "magnetic_order": "none"}, "notes_on_the_results": {"notes": ["The bands are r²SCAN's, corrected by a fit to HSE06's own levels at 36 k-points. Near the edges the fit misses a point that is left out of it by about 5 meV, on average.", "The bands have a gap of 4.60 eV, against a gap of 3.53 eV in r²SCAN with spin–orbit coupling.", "Within 0.3 eV of their top, the valence bands have maxima at Γ (one valley), at M (3 valleys, 0.07 eV lower), at a point near k = (0.23, 0, 0.5) (one valley, 0.17 eV lower), at a point near k = (0.44, −0.21, 0.42) (6 valleys, 0.21 eV lower) and further off at other points. Here k is in the reciprocal axes of the conventional cell. Valleys with a barrier of under 15 meV between them count as one. Where two bands cross, the interpolation can make the crossing look like a valley.", "The sums count the calculated bands' states within 1.2 eV of the band edges, with BoltzTraP2's limit on the Fermi function's argument (fd._FD_XMAX) set to 60. For the second set, our script finds the mean squared velocity at each energy in bins of 0.005 meV, on up to eight randomly shifted k-meshes.", "BoltzTraP2 interpolated the bands from 109 k-points that symmetry leaves distinct, and misses further points near the edges by about 2 meV. The crystal's lattice planes lie up to 11.4 Å apart, so each k-point near a band edge was put on a line of 16 across the zone, at right angles to those planes. As a check, the sums were repeated with lines of half as many, and with a Fourier series that is smoother from one line to the next, each time with other random shifts. That changes the given tables of Seebeck coefficients and conductivities by 5% or less, with a coefficient's size taken as at least 86 μV/K and at most 500. Any that it changes by over 5%, or doesn't give, is null, as is an axis's coefficient wherever its conductivity is. So is any mass or power factor that rests on one, or itself changes by over 10%, or whose best doping isn't settled.", "The highest power factor is sought among the dopings of 10¹⁷ to 10²¹ per cm³ that give the coefficient the carriers' own sign, and leave the Fermi level within 0.5 eV of the gap. At 600 and 900 K it is still rising at one of those limits."]}, "run_times": {"this_property": ["r²SCAN+SOC single point with band energies, 3 runs (18 atoms, 48 k-points): from 8 s (bands at 6 k-points) to 14 s (bands at 31 k-points) on 16 vCPUs (AMD EPYC), summing to 33 s.", "Gaussian-process model of a hybrid's correction to the bands, 3 runs: 1 to 2 s each on 4 vCPUs (AMD EPYC), summing to 4 s.", "HSE06+SOC single point with band energies, 3 runs (18 atoms, 18 k-points, light settings): from 1.7 min (bands at 9 k-points) to 2.5 min (bands at 12 k-points) on 16 vCPUs (AMD EPYC), summing to 6.3 min.", "r²SCAN+SOC single point with band energies (18 atoms, 48 k-points, bands at 80 k-points): 30 s on 16 vCPUs (Intel Xeon).", "BoltzTraP2, band interpolation and Boltzmann transport, 3 runs (18 atoms, 18 bands): from 27 s (57 irreducible k-points) to 37 s (109 irreducible k-points) on 4 vCPUs (AMD EPYC), summing to 95 s.", "BoltzTraP2, band interpolation and search for valleys (18 atoms, 18 bands, 35 irreducible k-points): 4 s on 4 vCPUs (AMD EPYC).", "Together these used 2.1 vCPU-hours."]}}